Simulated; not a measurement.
{"formula": "WCl6", "space_group": "R-3", "property": "relaxed structure and ground state", "method": {"name": "optB86b-vdW", "program": "VASP 6.6.1", "in_general": "The crystal is relaxed with density functional theory in VASP, a plane-wave PAW code, using optB86b-vdW, a nonlocal van der Waals functional, with spin. DFT starts from a learned potential's guess (PET-MAD or PET-OMat) where that lies near the starting structure, and from the starting structure too where the guess goes far. A few collinear magnetic orders are tried wherever a moment survives, and the relaxation keeps the starting symmetry unless such an order lowers it. All this is at 0 K, for perfectly ordered crystals, without zero-point energy, spin–orbit coupling or a Hubbard U. VASP gives the energies, forces and stresses, and our own optimiser moves the atoms and the cell, with the stress corrected for the finite cutoff."}, "structure": {"cell": {"a": 6.063, "c": 16.663}, "sites": [["W", "3a", 0, 0, 0], ["Cl", "18f", 0.0033, 0.3116, 0.0797]], "relaxed_in": "optB86b-vdW", "starting_structure": "a measured one from the Crystallography Open Database", "before_relaxation": {"space_group": "R-3", "cell": {"a": 6.088, "c": 16.68}, "sites": [["W", "3a", 0, 0, 0], ["Cl", "18f", 0, 0.295, 0.08]]}}, "values": {"volume_Å3_per_atom": 25.26, "density_g_per_cm3": 3.72, "formation_energy_eV_per_atom": -1.081, "band_gap_eV": 1.59, "least_direct_gap_eV": 1.62, "magnetic_order": "none"}, "measured": ["Measured at an unlisted temperature: a = 6.088 Å and c = 16.680 Å (Recueil des Travaux Chimiques des Pays-Bas et de la Belgique 62, 197, 1943; COD 1537510). Cells that old were often given in kX units, and so may be 0.2% too short. The relaxed volume is 0.9% smaller. In the measured cell, the relaxed fractional coordinates put every atom within 0.10 Å of its measured place. One W atom's 6 nearest Cl in the measured crystal lie at a mean of 2.24 Å, and in the relaxed one the same atoms lie at a mean of 2.30 Å. Either the calculation or the measurement may be at fault, since published coordinates are often much less sure than the cell."], "notes_on_the_results": {"notes": ["Relaxed WCl₆: space group R-3, 7 atoms in the primitive cell, 25.26 Å³ per atom, 3.72 g/cm³", "Neighbours: W has 6 Cl at 2.30 Å [WCl₆ octahedron]. Cl has 1 W at 2.30 Å.", "The strongest bonds, judged by their lengths, form separate WCl₆ groups, and the shortest contact between those is Cl–Cl at 3.48 Å.", "Formation energy: −1.081 eV per atom, from bcc W (space group Im-3m) and Cl₂ molecules.", "Magnetism: no moments survive from a start with parallel spins.", "Band gap (optB86b-vdW): 1.59 eV, indirect, from a point near k = (0.14, 0, 0) to Γ. At their nearest, the two edges' k-points lie 0.17 Å⁻¹ apart. The least direct gap is 1.62 eV, at Γ. Here k is in the reciprocal axes of the conventional cell."]}, "run_times": {"this_calculation": ["VASP, optB86b-vdW single point (7 atoms, 3×3×3 k-mesh, spin-polarised, light settings): 36 s on 16 vCPUs (AMD EPYC).", "The learned potential PET-OMat, finite-difference Hessian to precondition DFT's relaxation, 2 runs (7 atoms): 8 to 12 s each on 4 vCPUs (AMD EPYC).", "VASP, optB86b-vdW relaxation, 2 runs (7 atoms): 91 s (5×5×5 k-mesh, 3 steps) and 2.0 min (3×3×3 k-mesh, 5 steps) on 16 vCPUs (AMD EPYC).", "VASP, optB86b-vdW single point with band energies (7 atoms, 4×4×4 k-mesh, bands at 152 k-points): 2.4 min on 16 vCPUs (AMD EPYC).", "Together these used 1.7 vCPU-hours."]}}